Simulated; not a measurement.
{"film": "amorphous In–Sn–Zn oxide (In:Sn:Zn = 3:1:2)", "defect": "one H in an oxygen vacancy", "method": "Plane-wave PAW DFT in our DFT code, at the one k-point (¼, ¼, ¼) and at the film's own fixed lattice. r²SCAN found the structures, with the middle of a smooth cutoff at 330 eV in the searches and then at 540 eV. HSE06, DD-PBE0 and HISS are single points at those structures, at 510 eV. DD-PBE0 has 1/ε∞ = 0.251 of exact exchange, by the film's calculated ε∞, and HISS is a double range-separated hybrid. An even number of electrons was relaxed without spin, and then tested for a lower magnetic state in r²SCAN, but in the hybrids only at saddles with a narrow gap. \"HSE06, relaxed\" is no single point, but has each structure converged again in HSE06. At each charge DFT relaxed starting structures about the site, and for a full shell that stayed there a learned potential proposed more. The lowest form at the site was taken, which needn't be the lowest in the cell. Where hops were searched, it then settled, step by step, into any lower minimum that it reaches with its electrons kept, either over less than 0.2 eV or, if that minimum is no hop away, by a way no higher than its lowest hop. Values are for the settled form unless they say otherwise. Only forms with the H on metal were searched, and a hydroxyl beside trapped electrons may lie lower, as one did by 1.1 eV in r²SCAN in a cell of amorphous SnO₂. Further electrons count as the defect's if a metal within 4.2 Å of the H has a good share of them, so their trap may be a new bond beside it. Some starts at −1 moved metals, an O or the H by 1 to 3 Å to make room for one, and how fast such a form arises is unknown. The learned potential followed up only the first round of those starts, and only where that gave a new or lower form. A formation energy has the Fermi level at the conduction edge, counts O from ½O₂ and H from ½H₂ at rest, and has Kumagai and Oba's correction for a charge's images. A level (q/q′) is the Fermi level at which those charges tie. Levels are counted from the same method's conduction edge in the perfect cell, with its atoms at rest, so a negative one is in the gap and a positive one in the band. A hop moves an O or H by over 1.5 Å to another site, or changes what an H is bonded to. It keeps any trapped electrons at every minimum and saddle on its way, and in r²SCAN has a barrier back of at least 0.15 eV. Its barrier is r²SCAN's highest saddle over the start, with no zero-point energy or correction for images. Where it has several, those within 0.1 eV of that one were tested too, and some lower ones, as where its prefactor is large. Its rate adds the waiting time over any of them that lengthens the wait by a quarter or more in some method. An untested one may still be the slowest. A rate is along that one way, and counts no time in any minimum but the start. A hop's end may fall further. A single hop may be undone, so these aren't the activation energies of diffusion. Rates are from harmonic transition-state theory with quantum modes and no thermal expansion, times Skodje and Truhlar's tunnelling factor for a parabolic barrier. A prefactor is one saddle's rate divided by exp(−barrier/kT), so it includes the zero-point energy, which the barrier leaves out. Every method's rate has r²SCAN's prefactor, in which any other mode within 15 cm⁻¹ of zero counts as 15. A site that has no such form, as one that traps nothing, has no value. A hop is a site's lowest of its sort in r²SCAN, even where the defect would sooner ionise. A site has no value where none of that sort was converged, and may have none where its search suggests a lower one, so those that have one needn't be typical. Nor has it one in a method in which the hop is shallow, with a filled level at its start or a counted saddle over the conduction edge or within 0.3 eV of it. Two sites of a cell that give the same values, as where they lead to one form, count once. Each quantity is over the sites that have it in all the methods shown, and a method that lacks over a fifth of its sites isn't shown. Sites are grouped by the metals about the vacant site, the hydroxyl's O or the hydride, and for a level about the O that was taken out.", "film's_making": "The film is modelled by 6 cubic and periodic cells of 145 atoms, with no surface and no hydrogen of their own. They're fully oxidised (In at +3, Sn at +4, Zn at +2), so no cation dopes them, and they have no carriers. A learned potential cooled each from a melt, at 30 K/ps from 1,900 to 700 K, at no pressure. Its cations began mixed at random, and cells so small can't show whether they would separate. r²SCAN relaxed the cells to zero pressure, though a cube keeps a shear stress, mostly of 1 to 2 GPa, and aged them: it put a vacancy (neutral, and +2) or a proton at each O, or a hydride beside each metal atom, relaxed, undid that and relaxed again, and kept forms that were over 0.04 eV lower with no O–O or metal–metal bond. A wider search can still find lower ones. A sputtered or ALD film isn't made so, and its structure may differ.", "known_errors": {"levels": "A random sample of defects was repeated, across some tens of amorphous oxides of In or Sn with various other cations. At the same structures, 34 r²SCAN levels differed in VASP by 0.03 eV, and 70 formation energies by 0.05 (root mean squares; 2 and 4% of the gap). From each method's conduction edge, 136 levels lay on average 0.53 eV higher in r²SCAN than in the RPA with G₀W₀'s edge, and 0.38 higher in HSE06 (20 and 14% of G₀W₀'s gap). DD-PBE0's and HISS's differed from the RPA's by 2 and 4% of it (root mean squares), though their gaps are 19 and 23% wider. None of those was a one-electron level, or that of a hydroxyl's own search. The following tests are of the same methods in amorphous In–Ga–Zn oxides, and not in this film. At 34 sites r²SCAN's search was repeated with twice the effort and another seed. Of their 60 forms, 49 kept their energy within 0.05 eV. Seven came out lower, by up to 0.4 eV (about 30% of r²SCAN's gap), and four higher, by up to 0.75. Forms in five compositions were relaxed again in cells eight times as large, in r²SCAN at the lower cutoff and with no new search. Some bare vacancies then gave their electrons to the band, and fell by 0.4 to 1.5 eV (30% of r²SCAN's gap or more), so the small cell can hold forms that a film wouldn't. They were all three neutral ones whose filled level lay within 0.3 eV of the conduction edge, three of 13 from there to 0.7, and seven of nine at +1 within 0.6, but none of 13 deeper forms. With electrons kept at the defect, 39 levels moved by 0.05 eV (root mean square; 4% of that gap), and 81 formation energies by 0.06, but 20 others, in which more than five atoms move over 0.5 Å, by 0.18 (15%). Those tests were made before starts that rearrange the film were added at −1. With about twice the starts, that form's energy then stayed within 0.05 eV at 11 of 16 sites, fell at two, by up to 0.7 eV (about half of r²SCAN's gap), and rose at three, by up to 0.5. In cells eight times as large, 20 forms with two electrons trapped beside one H were relaxed again too. Five of the nine whose filled level lay over r²SCAN's conduction edge or within 0.3 eV of it gave them to the band, but none of 11 deeper ones. With their electrons kept, their levels moved by 0.05 eV (root mean square; 3% of r²SCAN's gap).", "hops": "A random sample of defects was repeated, across some tens of amorphous oxides of In or Sn with various other cations. At the same structures, 55 r²SCAN barriers differed in VASP by 0.04 eV (root mean square; 5% of their mean). Against the RPA at the same structures, 227 barriers differed by 14% of their mean in r²SCAN, 8% in HSE06, 7% in DD-PBE0 and 18% in HISS (root mean squares). On average r²SCAN's were 7% lower, and HISS's 7% higher. The following tests are of the same methods in amorphous In–Ga–Zn oxides, and not in this film. At 34 sites r²SCAN's search was repeated with twice the effort and another seed. Of their 50 lowest barriers, 37 stayed within 0.05 eV. The rest moved by a median of 24%, and three several-fold, mostly as the defect began in another form. At the full cutoff and with opposite finite differences, 12 hops' r²SCAN prefactors moved by 0.08 of a decade (root mean square; 20%), but the harmonic approximation itself wasn't tested. Converged again in cells eight times as large, in r²SCAN at the lower cutoff, 61 barriers moved by 0.10 eV (root mean square; 12% of their mean), and most where the defect rearranges the film widely. Nine more had saddles whose filled level lay over r²SCAN's conduction edge or within 0.3 eV of it, and at least four of those ionised. Even with their electrons kept at the defect, the nine fell by 25% on average (17% in HSE06 at those structures), and two by over 75%."}, "lab_check": {"levels": "Nothing that this method gives for defects in this film has been checked against measurements. Against six measured amorphous oxides with Sn or Mg, HSE06's gaps were on average 31% too narrow, and HISS's and DD-PBE0's 12 and 15% off (root mean squares). What follows is of the same method in oxides of In, Ga and Zn alone. We found no measured thermodynamic level or formation energy of this defect in an amorphous film, so those and their trends with composition are unchecked. In crystalline ZnO, r²SCAN makes H on an O site a shallow donor, as is observed. Five of hydrogen's harmonic wavenumbers in crystalline ZnO and In₂O₃ were 5.3% from measured ones in r²SCAN (root mean square, with the stretches' anharmonicity taken out), which just misses our bar of 5%. This defect's two were 8% low and 5% high. HSE06's gap of amorphous InGaZnO₄ is 21% under measured ones, and DD-PBE0's and HISS's are 8 to 9% over.", "hops": "Nothing that this method gives for defects in this film has been checked against measurements. Against six measured amorphous oxides with Sn or Mg, HSE06's gaps were on average 31% too narrow, and HISS's and DD-PBE0's 12 and 15% off (root mean squares). What follows is of the same method in oxides of In, Ga and Zn alone. We found no measured barrier or rate that is known to be this defect's, so these values are unchecked. Models of films' anneals and transistors' drift that were built on like calculations have missed their tests against measurements."}, "density_g/cm³": 6.55, "sites": "12 in 6 cells, each chosen at random, apart from its cell's others", "of_which_are_in_a_lower_form_of_their_cell,_to_which_the_defect_led,_and_needn't_be_typical": 1, "mean_gap_eV": {"r²SCAN": 1.03, "HSE06": 2.09, "DD-PBE0": 2.79, "HISS": 3.0, "HSE06, relaxed": 2.16}, "sites_that_trap_no_further_electrons_in_r²SCAN,_which_alone_searched_them": 0, "other_sites_by_their_stable_charge_at_the_conduction_edge,_before_any_hop": {"r²SCAN": {"+1": 12}, "HSE06": {"+1": 12}, "DD-PBE0": {"+1": 12}, "HISS": {"+1": 12}, "HSE06, relaxed": {"+1": 11}}, "sites_whose_lowest_way_out_found_in_r²SCAN_is_to_ionise,_by_charge": {"+1": 4}, "the level (+1/−1) from the conduction edge, in eV": {"sites": 11, "mean": {"r²SCAN": 1.14, "HSE06": 0.98, "DD-PBE0": 0.68, "HISS": 0.7, "HSE06, relaxed": 0.93}, "standard_deviation": {"r²SCAN": 0.23, "HSE06": 0.26, "DD-PBE0": 0.27, "HISS": 0.32, "HSE06, relaxed": 0.26}, "least": {"r²SCAN": 0.85, "HSE06": 0.67, "DD-PBE0": 0.36, "HISS": 0.33, "HSE06, relaxed": 0.63}, "most": {"r²SCAN": 1.46, "HSE06": 1.41, "DD-PBE0": 1.12, "HISS": 1.28, "HSE06, relaxed": 1.33}, "note": "At 11 of those 11 sites it rests on a form that is shallow in r²SCAN, with a filled level over the conduction edge or within 0.3 eV of it, and half or more of such forms ionised in a larger cell of an In–Ga–Zn oxide."}, "the level (+1/−1) from the conduction edge once each charge has made the most downhill of its lowest few hops, if any, in eV": {"sites": 11, "mean": {"r²SCAN": 1.2, "HSE06": 1.05, "DD-PBE0": 0.75, "HISS": 0.73, "HSE06, relaxed": 1.0}, "standard_deviation": {"r²SCAN": 0.19, "HSE06": 0.22, "DD-PBE0": 0.23, "HISS": 0.32, "HSE06, relaxed": 0.22}, "least": {"r²SCAN": 0.91, "HSE06": 0.75, "DD-PBE0": 0.45, "HISS": 0.25, "HSE06, relaxed": 0.7}, "most": {"r²SCAN": 1.46, "HSE06": 1.41, "DD-PBE0": 1.12, "HISS": 1.28, "HSE06, relaxed": 1.33}, "note": "At 10 of those 11 sites it rests on a form that is shallow in r²SCAN, with a filled level over the conduction edge or within 0.3 eV of it, and half or more of such forms ionised in a larger cell of an In–Ga–Zn oxide."}, "the formation energy at charge +1, in eV": {"sites": 11, "mean": {"r²SCAN": 2.59, "HSE06": 2.55, "DD-PBE0": 2.87, "HISS": 3.18, "HSE06, relaxed": 2.59}, "standard_deviation": {"r²SCAN": 0.35, "HSE06": 0.36, "DD-PBE0": 0.36, "HISS": 0.41, "HSE06, relaxed": 0.36}, "least": {"r²SCAN": 2.02, "HSE06": 1.91, "DD-PBE0": 2.22, "HISS": 2.41, "HSE06, relaxed": 1.95}, "most": {"r²SCAN": 3.11, "HSE06": 3.11, "DD-PBE0": 3.43, "HISS": 3.81, "HSE06, relaxed": 3.15}}, "the formation energy at charge −1, in eV": {"sites": 12, "mean": {"r²SCAN": 4.83, "HSE06": 4.49, "DD-PBE0": 4.2, "HISS": 4.54, "HSE06, relaxed": 4.43}, "standard_deviation": {"r²SCAN": 0.59, "HSE06": 0.64, "DD-PBE0": 0.65, "HISS": 0.74, "HSE06, relaxed": 0.64}, "least": {"r²SCAN": 4.15, "HSE06": 3.69, "DD-PBE0": 3.39, "HISS": 3.57, "HSE06, relaxed": 3.63}, "most": {"r²SCAN": 5.95, "HSE06": 5.74, "DD-PBE0": 5.47, "HISS": 6.09, "HSE06, relaxed": 5.71}, "note": "At 11 of those 12 sites it rests on a form that is shallow in r²SCAN, with a filled level over the conduction edge or within 0.3 eV of it, and half or more of such forms ionised in a larger cell of an In–Ga–Zn oxide."}, "the trapped electrons' Kohn–Sham level, where it's the highest filled one, at charge −1, from the conduction edge, in eV": {"sites": 12, "mean": {"r²SCAN": 0.08, "HSE06": -0.42, "DD-PBE0": -1.07, "HISS": -0.88, "HSE06, relaxed": -0.58}, "standard_deviation": {"r²SCAN": 0.24, "HSE06": 0.36, "DD-PBE0": 0.38, "HISS": 0.48, "HSE06, relaxed": 0.29}, "least": {"r²SCAN": -0.35, "HSE06": -1.0, "DD-PBE0": -1.67, "HISS": -1.59, "HSE06, relaxed": -1.08}, "most": {"r²SCAN": 0.61, "HSE06": 0.35, "DD-PBE0": -0.24, "HISS": 0.15, "HSE06, relaxed": 0.01}, "note": "It leaves out any site whose level is buried in the valence band in one of these methods, and so may be too shallow. At 11 of those 12 sites it rests on a form that is shallow in r²SCAN, with a filled level over the conduction edge or within 0.3 eV of it, and half or more of such forms ionised in a larger cell of an In–Ga–Zn oxide."}, "the energy of filling the same site's vacancy from H₂, from charge 0 to +1, for each H and with electrons at the conduction edge, in eV": {"sites": 8, "mean": {"r²SCAN": -0.8, "HSE06": -0.63, "DD-PBE0": -0.35, "HISS": -0.53, "HSE06, relaxed": -0.59}, "standard_deviation": {"r²SCAN": 0.36, "HSE06": 0.37, "DD-PBE0": 0.37, "HISS": 0.41, "HSE06, relaxed": 0.36}, "least": {"r²SCAN": -1.4, "HSE06": -1.17, "DD-PBE0": -0.87, "HISS": -0.99, "HSE06, relaxed": -1.12}, "most": {"r²SCAN": -0.21, "HSE06": 0.01, "DD-PBE0": 0.3, "HISS": 0.17, "HSE06, relaxed": 0.03}}, "the energy of filling the same site's vacancy from H₂, from charge +2 to +1, for each H and with electrons at the conduction edge, in eV": {"sites": 10, "mean": {"r²SCAN": 0.13, "HSE06": -0.03, "DD-PBE0": -0.35, "HISS": -0.52}, "standard_deviation": {"r²SCAN": 0.41, "HSE06": 0.37, "DD-PBE0": 0.38, "HISS": 0.35}, "least": {"r²SCAN": -0.61, "HSE06": -0.75, "DD-PBE0": -1.07, "HISS": -1.23}, "most": {"r²SCAN": 0.72, "HSE06": 0.49, "DD-PBE0": 0.17, "HISS": -0.11}}, "the barrier of the lowest hop found at charge +1 (from H on metal to a hydroxyl), in eV": {"sites": 7, "mean": {"r²SCAN": 1.07, "HSE06": 1.11, "DD-PBE0": 1.12, "HISS": 1.31, "HSE06, relaxed": 1.12}, "standard_deviation": {"r²SCAN": 0.49, "HSE06": 0.49, "DD-PBE0": 0.5, "HISS": 0.52, "HSE06, relaxed": 0.48}, "least": {"r²SCAN": 0.53, "HSE06": 0.58, "DD-PBE0": 0.59, "HISS": 0.76, "HSE06, relaxed": 0.6}, "most": {"r²SCAN": 1.73, "HSE06": 1.77, "DD-PBE0": 1.79, "HISS": 1.96, "HSE06, relaxed": 1.77}, "note": "In r²SCAN the defect would probably ionise first at 1 of them."}, "log10 of the rate per second of the lowest hop found at charge +1 (from H on metal to a hydroxyl), at 100 °C": {"sites": 7, "mean": {"r²SCAN": -0.1, "HSE06": -0.6, "DD-PBE0": -0.8, "HISS": -3.4, "HSE06, relaxed": -0.7}, "standard_deviation": {"r²SCAN": 6.3, "HSE06": 6.3, "DD-PBE0": 6.3, "HISS": 6.5, "HSE06, relaxed": 6.1}}, "log10 of the rate per second of the lowest hop found at charge +1 (from H on metal to a hydroxyl), at 250 °C": {"sites": 7, "mean": {"r²SCAN": 3.7, "HSE06": 3.3, "DD-PBE0": 3.2, "HISS": 1.3, "HSE06, relaxed": 3.2}, "standard_deviation": {"r²SCAN": 4.4, "HSE06": 4.4, "DD-PBE0": 4.4, "HISS": 4.6, "HSE06, relaxed": 4.3}}, "log10 of the rate per second of the lowest hop found at charge +1 (from H on metal to a hydroxyl), at 400 °C": {"sites": 7, "mean": {"r²SCAN": 5.8, "HSE06": 5.5, "DD-PBE0": 5.4, "HISS": 4.0, "HSE06, relaxed": 5.5}, "standard_deviation": {"r²SCAN": 3.4, "HSE06": 3.4, "DD-PBE0": 3.4, "HISS": 3.5, "HSE06, relaxed": 3.3}}, "the barrier of the lowest hop found at charge +1 (H moves among the metals), in eV": {"sites": 5, "mean": {"r²SCAN": 1.47, "HSE06": 1.47, "DD-PBE0": 1.47, "HISS": 1.58, "HSE06, relaxed": 1.46}, "standard_deviation": {"r²SCAN": 0.39, "HSE06": 0.4, "DD-PBE0": 0.4, "HISS": 0.43, "HSE06, relaxed": 0.4}, "least": {"r²SCAN": 1.13, "HSE06": 1.05, "DD-PBE0": 1.05, "HISS": 1.07, "HSE06, relaxed": 1.05}, "most": {"r²SCAN": 1.98, "HSE06": 1.96, "DD-PBE0": 1.98, "HISS": 2.1, "HSE06, relaxed": 1.96}, "note": "In r²SCAN the defect would probably ionise first at 2 of them."}, "log10 of the rate per second of the lowest hop found at charge +1 (H moves among the metals), at 100 °C": {"sites": 5, "mean": {"r²SCAN": -6.7, "HSE06": -6.7, "DD-PBE0": -6.8, "HISS": -8.2, "HSE06, relaxed": -6.6}, "standard_deviation": {"r²SCAN": 5.2, "HSE06": 5.3, "DD-PBE0": 5.4, "HISS": 5.8, "HSE06, relaxed": 5.3}}, "log10 of the rate per second of the lowest hop found at charge +1 (H moves among the metals), at 250 °C": {"sites": 5, "mean": {"r²SCAN": -1.0, "HSE06": -1.0, "DD-PBE0": -1.1, "HISS": -2.1, "HSE06, relaxed": -0.9}, "standard_deviation": {"r²SCAN": 3.7, "HSE06": 3.8, "DD-PBE0": 3.8, "HISS": 4.1, "HSE06, relaxed": 3.8}}, "log10 of the rate per second of the lowest hop found at charge +1 (H moves among the metals), at 400 °C": {"sites": 5, "mean": {"r²SCAN": 2.1, "HSE06": 2.1, "DD-PBE0": 2.1, "HISS": 1.3, "HSE06, relaxed": 2.2}, "standard_deviation": {"r²SCAN": 2.9, "HSE06": 2.9, "DD-PBE0": 2.9, "HISS": 3.2, "HSE06, relaxed": 2.9}}}